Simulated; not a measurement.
{"formula": "Sc4RuIr", "space_group": "P4/mmm", "property": "Mössbauer parameters", "of": {"nucleus": "193Ir"}, "method": {"name": "r²SCAN", "program": "dft", "known_error": "These runs use the DFT code's usual PAW data, as the ground state did."}, "notes": ["The hyperfine field rests on the calculated magnetic order, leaves out its orbital and dipolar parts, which can be as large, and isn't given as a value. It has hardly been tested at this nucleus, and may be several times off.", "Spin–orbit coupling is left out, which can move the gradients at and beside Ir. In our tests it moved some heavy elements' by next to nothing, and Bi's in Bi₂Se₃ by over half.", "The gradients are those of the magnetic state, whose order, uneven filling of the orbitals or slight distortion can give a site a gradient or an asymmetry that the structure's symmetry forbids."], "caution": "The crystal's structure or ground state is in some doubt; see the notes after the results.", "structure": {"cell": {"a": 3.191, "c": 11.944}, "sites": [["Sc", "2g", 0, 0, 0.366], ["Sc", "2h", 0.5, 0.5, 0.1283], ["Ru", "1a", 0, 0, 0], ["Ir", "1d", 0.5, 0.5, 0.5]], "relaxed_in": "r²SCAN", "starting_structure": "a calculated one from the Alexandria database"}, "values": {"sites": {"Ir": {"isomer_shift_mm_per_s": 1.81, "quadrupole_splitting_mm_per_s": 0.78, "Vzz_1e21_V_per_m2": 5.07, "asymmetry": 0, "Vzz_axis": "along c", "contact_hyperfine_field_T": null}}}, "ground_state": {"method": "r²SCAN", "program": "dft", "energy_above_hull_meV_per_atom": 80, "magnetic_order": "ferromagnetic", "kind_of_order_is_decided_in_this_method": false}, "notes_on_the_results": {"notes": ["The parameters are for atoms at rest. Velocities are for the γ ray of 73 keV. The splitting has the sign of eQVzz, for the ground level's tabulated quadrupole moment Q of +751 mb (Stone, IAEA, INDC(NDS)-0833, 2021).", "At Ir, a coarser mesh of k-points changes the quadrupole splitting by 0.06 mm/s.", "At Ir the calculation gives a contact hyperfine field of +33.9 T, counted as positive along the crystal's net spin moment.", "By Löwdin's projections in the DFT code, Ir's d orbitals hold 8.12 electrons, and dxy + dx²−y² − (dxz + dyz)/2 − dz² is 0.00, with z along the axis of Vzz. These counts move charge from anions to cations, so they compare only between sites with like neighbours, and to about 0.03 electron. A positive imbalance makes Vzz more positive, but uneven p orbitals, which aren't counted, often outweigh it.", "The isomer shift is against Ir metal, from the density at the nucleus by a straight line that is fitted to the measured shifts of 7 sites. So few sites make the known error itself unsure, and five of them are complex ions, which we calculated in salts of our own choice.", "The remaining notes are on the crystal's structure and ground state.", "DFT often gives a metal weak moments that the real one lacks, so this one's may not be real."]}, "run_times": {"this_property": ["r²SCAN single point with electric field gradients (6 atoms, 3,240 k-points, spin-polarised): 2.2 min on 4 vCPUs (Intel Xeon).", "r²SCAN single point with electric field gradients on a coarser k-mesh as a check (6 atoms, 1,536 k-points, spin-polarised): 2.4 min on 4 vCPUs (Intel Xeon).", "r²SCAN single point (6 atoms, 726 k-points, spin-polarised): 47 s on 4 vCPUs (AMD EPYC).", "Together these used 22 vCPU-minutes."]}}